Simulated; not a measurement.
{"formula": "GdMoO4", "space_group": "I4_1/amd", "property": "lattice thermal conductivity", "of": {"temperature_K": 300}, "method": {"name": "harmonic phonons by finite displacements in r²SCAN+U", "program": "Our DFT code for the forces and phonopy 4.13 for the interpolation, with our own scripts for the force constants and sums", "known_error": "In our tests of r²SCAN, 11 of 136 crystals with a measured structure had an imaginary mode, and in 7 crystals whose lowest mode was at 20i to 73i cm⁻¹, VASP's lay within 9 cm⁻¹ of it."}, "notes": ["Its magnetic state has less symmetry than its space group, as has any distortion that comes with it, which can split modes, and where it makes two kinds of one named point, the softer is listed.", "The remaining notes are on the crystal's structure and ground state.", "The gap in r²SCAN+U may be too narrow, but a U on Mo or W can also open a gap in a crystal that is really a metal.", "r²SCAN+U can choose the wrong magnetic order, or give one to a crystal that really has none."], "structure": {"origin_choice": 2, "cell": {"a": 7.276, "c": 6.691}, "sites": [["Gd", "4a", 0, 0.75, 0.125], ["Mo", "4b", 0, 0.25, 0.375], ["O", "16h", 0, 0.0654, 0.189]], "relaxed_in": "r²SCAN+U (U = 2.7 eV on Mo)", "starting_structure": "a guess, made by putting other elements into another crystal's structure, and relaxing or resizing it with learned potentials"}, "values": {"conductivity_W_per_m_K": null}, "ground_state": {"method": "r²SCAN+U", "program": "our DFT code", "energy_above_hull_meV_per_atom": 116, "magnetic_order": "antiferromagnetic"}, "notes_on_the_results": {"notes": ["No conductivity was calculated, since the Boltzmann equation needs every phonon to be real.", "There are imaginary modes at 5 of the 5 wavevectors that were calculated. The lowest calculated mode is 327i cm⁻¹ at Γ. It has 100% of its kinetic energy on O, and moves the atoms mostly perpendicular to c. O moves furthest. So the crystal, as calculated, would distort at 0 K."]}, "run_times": {"this_property": ["Our DFT code, r²SCAN+U single point, 51 runs (spin-polarised): from 26 s (24 atoms, 180 k-points) to 6.3 min (48 atoms, 90 k-points) on 16 vCPUs, summing to 2.2 h.", "Our DFT code, PBEsol+U single point, 4 runs (24 atoms, spin-polarised): from 15 s (3×3×3 k-mesh, light settings) to 23 s (36 k-points) on 4 vCPUs (AMD EPYC), summing to 72 s.", "Our DFT code, PBEsol+U single point, 2 runs (24 atoms, spin-polarised): 17 s (120 k-points) and 19 s (128 k-points) on 16 vCPUs (AMD EPYC).", "Our DFT code, PBEsol+U search for the lowest filling of the orbitals, 2 runs (24 atoms, 8 k-points, spin-polarised, light settings): 22 s to 2.7 min each on 4 vCPUs (AMD EPYC).", "Our DFT code, PBEsol+U relaxation (24 atoms, 48 k-points, spin-polarised, 6 steps): 28 s on 16 vCPUs (AMD EPYC).", "Our DFT code, PBEsol+U single point with band energies, 2 runs (24 atoms, 120 k-points, spin-polarised): 14 s (bands at 17 k-points) and 29 s (bands at 93 k-points) on 16 vCPUs (AMD EPYC).", "Our DFT code, PBEsol+U DFPT permittivity and Born charges with their ground state (24 atoms, 120 k-points, 480-point k-mesh for the field's response in a reduced basis, spin-polarised): 12 min on 32 vCPUs (AMD EPYC).", "phonopy, phonon spectrum and thermal properties from given force constants (12 atoms): 6 s on 4 vCPUs (AMD EPYC).", "phonopy, phonon density of states from given force constants (12 atoms): 4 s on 4 vCPUs (AMD EPYC).", "Together these used 42 vCPU-hours."]}}